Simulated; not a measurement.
{"material": "amorphous Hf₀.₇Si₀.₃O₂ on monolayer MoSe₂", "family": "amorphous insulators on monolayer channels", "design": {"channel": "MoSe2", "host": "Hf", "guest": "Si", "share": 0.3, "nitrogen": 0}, "what": "one periodic stack of amorphous Hf₀.₇Si₀.₃O₂ and monolayer MoSe₂, with two interfaces", "formula": "Hf28Mo12H8O84Se24Si12", "method": "A stack is periodic, with one perfect trigonal prismatic sheet of 12 formula units between the two faces of a film of the insulator. The film was melted and quenched alone by the learned potential PET-MAD, with every mass set to 25 u, and four hydrogens on each face, which extra anions balance (two H₂O in an oxide). Restraints kept it within 21 Å, the anions apart, and each hydrogen on an anion near its face. That potential, with D3's dispersion, laid the sheet on the film and set the stack's height. Then r²SCAN+rVV10 relaxed its atoms for up to about eight steps at Γ, and r²SCAN at one other k-point lined up the sheet and the film's middle by the potentials at their atoms. The insulator's edges are medians over 6 cells of the glass alone, which PET-MAD quenched and r²SCAN relaxed. They are from PBE0 with 1/ε∞ of exact exchange, in one snapshot of PET-MAD's zero-point and 300 K vibrations. The sheet is cut from the 2H crystal, as r²SCAN+rVV10 relaxes that. Its edges are the free sheet's in HSE06, each moved as spin–orbit coupling moves r²SCAN's. The code is our DFT code, but for the crystal, the spin–orbit shifts and the glass's ε∞, which are VASP's.", "check_against_measurements": {"summary": "This method failed its check, against 20 barriers for holes by photoemission on MoS₂ and WS₂ of one or more layers. A change of insulator was 1.31 eV off (root mean square), where 0.5 was allowed and predicting no change gives 1.28. The values were 1.0 eV off, and the worst, one each of TiO₂ and ZnO, 2.5 eV. Three changes of channel on silica were 0.95 eV off, against 0.57. Six conduction edges by internal photoemission were from 0.4 eV too low to 1.4 eV too high. These figures are from before hydrogen was tethered to the anions in the melt. The channel's gap, which the barrier for electrons subtracts, is unchecked, as are the density, the permittivity and the bonds.", "properties": {}}, "caveats": ["The barriers rest on the dipoles of the film's faces, which the potential and the assumed amount of hydrogen set, and the standard errors leave that out. The potential feels no long-range field, and nothing keeps a film unpolarised. So a stack's barriers are for the film's middle, between faces whose own can differ by 2 eV. An insulator that is grown on a sheet may meet it quite differently, and its screening of the sheet's gap isn't included.", "A stack has a gap if r²SCAN gives it over 0.3 eV at its one k-point. The others are averaged in, and the mean is unsound if they are the majority.", "By our own rule, a cell is partly crystallised if its cations' strongest Bragg peak is over half a perfect crystal's. Glassy ones have 0.15 to 0.4 of it, and some lie between.", "The hybrid's gaps of these glasses can miss those of real films by about 2 eV either way. Silica's is 9.9 eV against a measured 8.9 (Afanas'ev and Stesmans, 2000).", "The quick quench leaves defects in some films, such as molecules of water, or silicon with under four anions."], "this_stack": {"electron_barrier_ev": 2.513, "hole_barrier_ev": 2.589, "r2scan_gap_at_one_k_point_ev": 2.001}, "mean_of_all_stacks": {"electron_barrier_ev": 1.999, "hole_barrier_ev": 3.102, "percent_with_a_gap": 100.0}, "partly_crystallised": false, "strongest_bragg_peak_of_the_cations": 0.305, "closest_pair_across_without_hydrogen": {"atoms": "Se–O", "angstrom": 3.08}, "hydrogens_on_no_anion": 0, "oxygens_with_two_or_more_hydrogens": 0, "silicons_with_under_four_anions": 0, "quench_ps": 13.8, "structure_from_learned_potential": {"lattice_angstrom": [[11.46, 0.0, 0.0], [-5.73, 9.924, 0.0], [0.0, 0.0, 25.829]], "sites_fractional": [["Mo", 0.1515, 0.6796, 0.0653], ["Se", 0.8169, 0.3464, 0.0033], ["Se", 0.8181, 0.3465, 0.1305], ["Mo", 0.3189, 0.0145, 0.0655], ["Se", 0.9847, 0.6788, 0.0015], ["Se", 0.9865, 0.6814, 0.1298], ["Mo", 0.1518, 0.18, 0.0657], ["Se", 0.8194, 0.8471, 0.0012], ["Se", 0.8201, 0.8472, 0.1288], ["Mo", 0.3181, 0.5133, 0.0651], ["Se", 0.9854, 0.1802, 0.0014], ["Se", 0.9848, 0.179, 0.1298], ["Mo", 0.4857, 0.8488, 0.0644], ["Se", 0.1504, 0.512, 0.0012], ["Se", 0.1507, 0.5117, 0.129], ["Mo", 0.4854, 0.3467, 0.0662], ["Se", 0.1525, 0.0141, 0.0014], ["Se", 0.1519, 0.0137, 0.1294], ["Mo", 0.6526, 0.681, 0.0653], ["Se", 0.3192, 0.3464, 0.0017], ["Se", 0.3183, 0.3474, 0.1296], ["Mo", 0.8191, 0.0137, 0.0653], ["Se", 0.4853, 0.6801, 0.0009], ["Se", 0.4851, 0.6831, 0.1275], ["Mo", 0.6507, 0.1793, 0.0665], ["Se", 0.3174, 0.847, 0.001], ["Se", 0.3191, 0.8481, 0.1285], ["Mo", 0.8186, 0.5139, 0.0665], ["Se", 0.486, 0.1809, 0.0019], ["Se", 0.4842, 0.18, 0.1303], ["Mo", 0.9863, 0.8471, 0.0653], ["Se", 0.6523, 0.513, 0.0019], ["Se", 0.6517, 0.5149, 0.13], ["Mo", 0.9841, 0.3452, 0.0658], ["Se", 0.6533, 0.0156, 0.0011], ["Se", 0.6522, 0.0125, 0.1294], ["Hf", 0.3329, 0.2179, 0.3446], ["O", 0.5113, 0.5501, 0.4463], ["O", 0.1063, 0.768, 0.5502], ["O", 0.2493, 0.769, 0.7918], ["Hf", 0.8747, 0.3781, 0.8151], ["O", 0.786, 0.1954, 0.7894], ["Si", 0.7156, 0.6784, 0.7465], ["O", 0.7779, 0.6655, 0.4658], ["O", 0.5982, 0.6291, 0.5354], ["Hf", 0.2939, 0.3182, 0.5876], ["O", 0.3329, 0.0326, 0.3532], ["Si", 0.821, 0.5597, 0.6128], ["O", 0.4805, 0.4268, 0.3099], ["O", 0.5031, 0.5941, 0.232], ["O", 0.8715, 0.5444, 0.3489], ["Si", 0.1202, 0.7126, 0.6058], ["O", 0.7211, 0.7764, 0.7017], ["O", 0.8289, 0.8673, 0.399], ["O", 0.488, 0.4367, 0.6066], ["O", 0.8757, 0.7364, 0.2913], ["Hf", 0.0255, 0.514, 0.4377], ["Hf", 0.7624, 0.3634, 0.5149], ["O", 0.583, 0.6468, 0.7845], ["O", 0.475, 0.357, 0.7784], ["O", 0.2258, 0.6234, 0.7103], ["O", 0.334, 0.5758, 0.3099], ["O", 0.539, 0.9644, 0.2562], ["O", 0.3726, 0.0232, 0.4772], ["O", 0.5729, 0.0254, 0.3871], ["Hf", 0.4746, 0.7498, 0.2692], ["Hf", 0.9595, 0.7653, 0.5133], ["Hf", 0.3252, 0.6045, 0.6532], ["O", 0.3879, 0.9612, 0.7177], ["O", 0.1828, 0.295, 0.7738], ["O", 0.102, 0.2525, 0.5362], ["O", 0.443, 0.068, 0.6251], ["O", 0.7522, 0.0413, 0.4483], ["O", 0.9624, 0.4183, 0.5127], ["O", 0.3129, 0.2212, 0.5206], ["O", 0.1937, 0.9567, 0.7744], ["O", 0.1609, 0.6155, 0.3677], ["O", 0.8609, 0.1041, 0.3598], ["O", 0.6228, 0.1874, 0.4678], ["Hf", 0.6298, 0.2132, 0.6407], ["O", 0.6048, 0.2578, 0.7213], ["Si", 0.2093, 0.618, 0.7733], ["O", 0.6693, 0.0874, 0.6775], ["O", 0.9741, 0.6314, 0.6337], ["Si", 0.6281, 0.5596, 0.4859], ["O", 0.6828, 0.8189, 0.2411], ["Hf", 0.6434, 0.3888, 0.3351], ["O", 0.7349, 0.4981, 0.2662], ["O", 0.0649, 0.9185, 0.4643], ["O", 0.2183, 0.8372, 0.6416], ["Hf", 0.8776, 0.7196, 0.3901], ["O", 0.4017, 0.669, 0.4055], ["O", 0.2013, 0.5633, 0.4788], ["O", 0.3888, 0.8238, 0.3255], ["O", 0.6056, 0.9046, 0.7457], ["Hf", 0.9942, 0.0042, 0.6284], ["Hf", 0.7737, 0.2128, 0.4035], ["O", 0.016, 0.5999, 0.2622], ["O", 0.4422, 0.8312, 0.648], ["O", 0.6982, 0.2418, 0.3377], ["O", 0.8167, 0.987, 0.6311], ["O", 0.0531, 0.5095, 0.7875], ["Hf", 0.4064, 0.6349, 0.4852], ["Hf", 0.02, 0.906, 0.7417], ["O", 0.3198, 0.8326, 0.4218], ["Si", 0.3173, 0.9266, 0.7764], ["O", 0.0109, 0.1173, 0.4323], ["Hf", 0.1139, 0.107, 0.4944], ["O", 0.9864, 0.3428, 0.4002], ["Si", 0.5882, 0.5967, 0.5994], ["O", 0.8602, 0.7575, 0.776], ["O", 0.7439, 0.6469, 0.6159], ["O", 0.735, 0.4154, 0.6367], ["O", 0.8369, 0.5566, 0.5483], ["O", 0.8154, 0.3955, 0.4361], ["O", 0.1498, 0.1482, 0.3193], ["O", 0.9028, 0.3664, 0.8889], ["O", 0.3081, 0.5725, 0.8], ["O", 0.5331, 0.6891, 0.6244], ["O", 0.7264, 0.4112, 0.8025], ["Hf", 0.4557, 0.5384, 0.3666], ["O", 0.6759, 0.5846, 0.3604], ["Hf", 0.4442, 0.22, 0.4667], ["O", 0.4886, 0.2176, 0.2968], ["Hf", 0.5048, 0.0577, 0.3213], ["Hf", 0.1332, 0.4434, 0.5478], ["Si", 0.3199, 0.7331, 0.3773], ["O", 0.9971, 0.6747, 0.4475], ["O", 0.3303, 0.4904, 0.5373], ["O", 0.6014, 0.4076, 0.4976], ["Hf", 0.647, 0.8856, 0.671], ["O", 0.4911, 0.823, 0.504], ["Hf", 0.3709, 0.453, 0.7688], ["O", 0.0043, 0.8663, 0.6689], ["Hf", 0.2082, 0.9302, 0.414], ["Hf", 0.0732, 0.2488, 0.3546], ["O", 0.2816, 0.668, 0.2323], ["Si", 0.8918, 0.6013, 0.289], ["Hf", 0.6707, 0.6463, 0.2811], ["O", 0.1837, 0.615, 0.5954], ["O", 0.9934, 0.9513, 0.5499], ["O", 0.2611, 0.1371, 0.4248], ["O", 0.0627, 0.8328, 0.3654], ["Si", 0.3749, 0.9268, 0.6561], ["O", 0.0125, 0.0677, 0.7207], ["Si", 0.8541, 0.0144, 0.4114], ["O", 0.5093, 0.3106, 0.3963], ["O", 0.0642, 0.3545, 0.2952], ["O", 0.1814, 0.1568, 0.6265], ["O", 0.6997, 0.2279, 0.5683], ["Hf", 0.1473, 0.5458, 0.292], ["O", 0.6832, 0.5308, 0.7264], ["O", 0.2765, 0.3625, 0.378], ["O", 0.4553, 0.0232, 0.8069], ["Si", 0.6183, 0.3846, 0.7567], ["O", 0.3857, 0.5071, 0.6984], ["O", 0.2023, 0.4165, 0.6198], ["O", 0.5774, 0.7197, 0.3265], ["Hf", 0.5165, 0.9763, 0.4612], ["Hf", 0.6102, 0.076, 0.7564], ["H", 0.2553, 0.7148, 0.2079], ["H", 0.7537, 0.9048, 0.2534], ["H", 0.5941, 0.0108, 0.2264], ["H", 0.4315, 0.504, 0.2398], ["H", 0.5722, 0.7262, 0.7845], ["H", 0.1202, 0.321, 0.7864], ["H", 0.074, 0.1566, 0.7367], ["H", 0.8433, 0.2903, 0.9096]]}, "structure_after_r2scan": {"lattice_angstrom": [[11.46, 0.0, 0.0], [-5.73, 9.924, 0.0], [0.0, 0.0, 25.829]], "sites_fractional": [["Mo", 0.1671, 0.8003, 0.0627], ["Se", 0.8324, 0.4645, 0.999], ["Se", 0.8343, 0.4657, 0.128], ["Mo", 0.3343, 0.1322, 0.064], ["Se", 0.0, 0.7994, 0.9987], ["Se", 0.0008, 0.7986, 0.1278], ["Mo", 0.1667, 0.2982, 0.0636], ["Se", 0.8333, 0.9651, 0.9997], ["Se", 0.8344, 0.9654, 0.1286], ["Mo", 0.3335, 0.6313, 0.0633], ["Se", 0.0003, 0.2972, 0.9993], ["Se", 0.0008, 0.2992, 0.1282], ["Mo", 0.4996, 0.9644, 0.0642], ["Se", 0.1665, 0.6316, 0.9986], ["Se", 0.1648, 0.6325, 0.1256], ["Mo", 0.5004, 0.4651, 0.0639], ["Se", 0.1675, 0.1316, 0.9995], ["Se", 0.167, 0.132, 0.1282], ["Mo", 0.6676, 0.7985, 0.0643], ["Se", 0.3338, 0.4647, 0.9991], ["Se", 0.3323, 0.4641, 0.1276], ["Mo", 0.8342, 0.1318, 0.0642], ["Se", 0.501, 0.7987, 0.9997], ["Se", 0.4996, 0.7968, 0.1284], ["Mo", 0.6668, 0.2993, 0.0642], ["Se", 0.3353, 0.9667, 0.9992], ["Se", 0.3327, 0.9646, 0.1282], ["Mo", 0.8346, 0.6319, 0.0633], ["Se", 0.5006, 0.2988, 0.9996], ["Se", 0.5003, 0.2992, 0.1287], ["Mo", 0.0002, 0.9652, 0.0638], ["Se", 0.667, 0.6322, 0.9994], ["Se", 0.669, 0.6313, 0.1278], ["Mo", 0.9987, 0.4637, 0.0629], ["Se", 0.6667, 0.1317, 0.0002], ["Se", 0.6669, 0.1318, 0.1285], ["Hf", 0.3293, 0.1878, 0.3455], ["O", 0.5084, 0.5207, 0.4483], ["O", 0.0999, 0.7365, 0.5523], ["O", 0.2459, 0.7317, 0.7919], ["Hf", 0.8645, 0.3423, 0.8171], ["O", 0.7789, 0.1615, 0.7903], ["Si", 0.709, 0.6412, 0.7467], ["O", 0.775, 0.6337, 0.4663], ["O", 0.6004, 0.5996, 0.5377], ["Hf", 0.2907, 0.2871, 0.5879], ["O", 0.3324, 0.0045, 0.3552], ["Si", 0.8173, 0.5253, 0.6136], ["O", 0.4816, 0.4033, 0.3092], ["O", 0.5004, 0.5696, 0.2312], ["O", 0.8691, 0.5145, 0.35], ["Si", 0.1158, 0.6789, 0.607], ["O", 0.7217, 0.7468, 0.7038], ["O", 0.8267, 0.838, 0.4005], ["O", 0.4854, 0.4036, 0.6073], ["O", 0.8721, 0.7065, 0.2941], ["Hf", 0.0228, 0.4851, 0.4385], ["Hf", 0.7588, 0.332, 0.5158], ["O", 0.5756, 0.6083, 0.7846], ["O", 0.4668, 0.3186, 0.778], ["O", 0.2169, 0.5839, 0.7106], ["O", 0.3327, 0.5492, 0.3118], ["O", 0.5417, 0.9383, 0.2579], ["O", 0.3708, 0.9946, 0.4776], ["O", 0.5705, 0.9949, 0.3881], ["Hf", 0.4743, 0.7236, 0.2693], ["Hf", 0.9556, 0.7357, 0.5142], ["Hf", 0.3207, 0.5711, 0.6536], ["O", 0.3845, 0.9264, 0.7181], ["O", 0.1745, 0.2544, 0.7665], ["O", 0.1002, 0.2235, 0.5361], ["O", 0.4383, 0.0328, 0.6253], ["O", 0.7502, 0.013, 0.4497], ["O", 0.9592, 0.3898, 0.514], ["O", 0.3101, 0.1908, 0.5213], ["O", 0.1835, 0.9145, 0.772], ["O", 0.1586, 0.5862, 0.3691], ["O", 0.8581, 0.0746, 0.361], ["O", 0.6206, 0.1585, 0.4679], ["Hf", 0.626, 0.1771, 0.6402], ["O", 0.5976, 0.2219, 0.7206], ["Si", 0.2011, 0.5788, 0.7737], ["O", 0.6657, 0.0529, 0.6776], ["O", 0.9702, 0.5915, 0.6348], ["Si", 0.6258, 0.5295, 0.4874], ["O", 0.6835, 0.7912, 0.242], ["Hf", 0.6402, 0.3601, 0.3358], ["O", 0.7336, 0.4697, 0.2671], ["O", 0.0644, 0.8887, 0.4656], ["O", 0.2125, 0.8018, 0.6438], ["Hf", 0.876, 0.6908, 0.3905], ["O", 0.4001, 0.6392, 0.4064], ["O", 0.1984, 0.5325, 0.4795], ["O", 0.3877, 0.7955, 0.3265], ["O", 0.5993, 0.8708, 0.7459], ["Hf", 0.9894, 0.97, 0.6296], ["Hf", 0.771, 0.1837, 0.4048], ["O", 0.0143, 0.5711, 0.2636], ["O", 0.4371, 0.7964, 0.6483], ["O", 0.6938, 0.2122, 0.3396], ["O", 0.8105, 0.9505, 0.6303], ["O", 0.0454, 0.4722, 0.7896], ["Hf", 0.4025, 0.6054, 0.4861], ["Hf", 0.0094, 0.8644, 0.74], ["O", 0.3185, 0.8025, 0.4226], ["Si", 0.3103, 0.8888, 0.7761], ["O", 0.0082, 0.0866, 0.4334], ["Hf", 0.1109, 0.076, 0.4955], ["O", 0.9841, 0.3131, 0.4019], ["Si", 0.5869, 0.564, 0.6013], ["O", 0.8538, 0.7154, 0.7765], ["O", 0.7417, 0.6133, 0.6189], ["O", 0.7305, 0.3793, 0.6362], ["O", 0.8322, 0.5257, 0.5492], ["O", 0.8131, 0.367, 0.4373], ["O", 0.1455, 0.1164, 0.321], ["O", 0.8725, 0.3285, 0.8919], ["O", 0.2997, 0.5317, 0.7997], ["O", 0.5317, 0.6561, 0.6265], ["O", 0.7193, 0.3771, 0.8015], ["Hf", 0.455, 0.5096, 0.3678], ["O", 0.6724, 0.5552, 0.3617], ["Hf", 0.4404, 0.1908, 0.4671], ["O", 0.4856, 0.1896, 0.2982], ["Hf", 0.5028, 0.0291, 0.3225], ["Hf", 0.1304, 0.4129, 0.548], ["Si", 0.3184, 0.7031, 0.3778], ["O", 0.9967, 0.6468, 0.4486], ["O", 0.3295, 0.4619, 0.5387], ["O", 0.5983, 0.3769, 0.4984], ["Hf", 0.6429, 0.851, 0.6713], ["O", 0.4901, 0.7934, 0.5046], ["Hf", 0.3633, 0.4148, 0.7675], ["O", 0.9961, 0.8259, 0.6674], ["Hf", 0.2065, 0.8998, 0.4152], ["Hf", 0.0714, 0.2189, 0.3563], ["O", 0.2802, 0.6358, 0.2337], ["Si", 0.8898, 0.5723, 0.2901], ["Hf", 0.6667, 0.6163, 0.2815], ["O", 0.183, 0.585, 0.5955], ["O", 0.9887, 0.9196, 0.5502], ["O", 0.2579, 0.1075, 0.4258], ["O", 0.0621, 0.803, 0.3664], ["Si", 0.3701, 0.8919, 0.6565], ["O", 0.0079, 0.0295, 0.7166], ["Si", 0.851, 0.9849, 0.4126], ["O", 0.5054, 0.2847, 0.397], ["O", 0.0635, 0.3257, 0.2975], ["O", 0.1771, 0.1226, 0.6249], ["O", 0.6947, 0.1918, 0.5678], ["Hf", 0.1463, 0.5166, 0.2933], ["O", 0.6731, 0.4938, 0.7249], ["O", 0.275, 0.3326, 0.3789], ["O", 0.4467, 0.9874, 0.8073], ["Si", 0.6105, 0.3484, 0.7558], ["O", 0.3829, 0.4732, 0.6979], ["O", 0.1974, 0.3835, 0.62], ["O", 0.5749, 0.69, 0.3269], ["Hf", 0.5148, 0.9472, 0.4622], ["Hf", 0.6034, 0.0415, 0.7566], ["H", 0.2476, 0.6678, 0.2054], ["H", 0.7547, 0.8775, 0.254], ["H", 0.5984, 0.9884, 0.229], ["H", 0.428, 0.4788, 0.2376], ["H", 0.5649, 0.6878, 0.786], ["H", 0.1061, 0.2749, 0.7772], ["H", 0.0744, 0.1198, 0.731], ["H", 0.8035, 0.2594, 0.913]]}, "definitions": "The barrier for holes is the channel's valence edge less the insulator's, and that for electrons is the insulator's conduction edge less the channel's. By our own rule, the glass's valence edge passes over one filled level for every 20 anions, which in oxides usually puts it 0.2 to 0.7 eV under the highest, and with nitrogen can put it further. Its conduction edge passes over up to as many empty levels that are spread over fewer than ten atoms.", "run_times": ["r²SCAN and HSE06 on the channel in our DFT code, 2 runs (3 to 12 atoms): 10 to 58 s each on 16 vCPUs (AMD EPYC).", "melt, quench and vibrations of the glass with PET-MAD, 6 runs (102 atoms): 1,969 to 2,621 s each on 4 vCPUs (AMD EPYC).", "r²SCAN relaxation of the glass in our DFT code, 6 runs (102 atoms): 174 to 953 s each on 16 vCPUs (AMD EPYC, Intel Xeon).", "levels of the glass in our DFT code, once with HSE06 and twice with dielectric-dependent PBE0, 6 runs (102 atoms): 341 to 704 s each on 16 vCPUs (AMD EPYC, Intel Xeon).", "melt and quench of the film with PET-MAD, 16 runs (132 atoms): 1,466 to 2,608 s each on 4 vCPUs (AMD EPYC).", "relaxation of the sheet on the film with PET-MAD and D3, 16 runs (168 atoms): 446 to 769 s each on 4 vCPUs (AMD EPYC).", "r²SCAN+rVV10 relaxation of the stack in our DFT code, 16 runs (168 atoms): 84 to 420 s each on 16 vCPUs (AMD EPYC, Intel Xeon)."]}